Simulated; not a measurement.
{"title": "CBr₄(g) → CBr₃* + Br*, at two bonded surface atoms (bare In and bare P) on InP(110)", "sort": "dissociative adsorption", "process": "epitaxy on InP from the vapour, or its doping, pretreatment or contamination", "equation": "CBr₄(g) → CBr₃* + Br*", "surface": "InP(110): unreconstructed, and the face of cleavage rather than the usual one of growth. It is clean. The site is two bonded surface atoms (In and P), which are bare. In the equation, * marks a group on the surface.", "molecules": ["carbon tetrabromide"], "series": [{"series": "dissociative adsorption, as the face changes (reaction: CBr₄(g) → CBr₃* + Br*; crystal: InP; cover of the other sites: none)", "what_changes": "the face", "here": "(110), at two bonded surface atoms (bare In and bare P)"}, {"series": "dissociative adsorption, as the reaction changes (crystal: InP; face: (110); cover of the other sites: none; at two bonded surface atoms (bare In and bare P))", "what_changes": "the reaction", "here": "CBr₄(g) → CBr₃* + Br*"}, {"series": "dissociative adsorption, as the crystal changes (reaction: CBr₄(g) → CBr₃* + Br*; face: (110); cover of the other sites: none; site: two bonded surface atoms)", "what_changes": "the crystal", "here": "InP, at two bonded surface atoms (bare In and bare P)"}, {"series": "dissociative adsorption, as the site changes (reaction: CBr₄(g) → CBr₃* + Br*; crystal: InP; face: (110); cover of the other sites: none)", "what_changes": "the site", "here": "at two bonded surface atoms (bare In and bare P)"}], "method": {"slab": "The slab has 5 atomic layers, and was built at the bulk's r²SCAN+rVV10 lattice constants. Its lowest layer is held, as is the underside's ending of H. The top's reconstruction and cover were chosen, and weren't tested against others. For this record DFT relaxed all but the 24 held atoms of the slab's 72 (In₃₀P₃₀H₁₂), in a periodic cell of 12.49 by 11.77 Å at 90° (1.47 nm²) that is 27.5 Å high.", "dft": "Plane-wave PAW DFT in our DFT code, with a cutoff of 510 eV (around which the plane waves fade out), a 2×2 mesh of k-points shifted from Γ by 0.5 and 0.5 of a step, Gaussian smearing of 0.02 eV and a dipole correction. Each gas is one molecule in a box, at the same cutoff. Structures were converged on r²SCAN+rVV10's own forces, to 0.03 eV/Å unless a doubt says otherwise, by our optimiser, in which a learned potential only chooses the next point. Each energy is then a single point with a search for lower electronic states, magnetic ones included. The values in HSE06-D3(BJ), rev-vdW-DF2, RPBE and ωB97M-V are such single points on r²SCAN+rVV10's structures, and not those methods' own minima or saddles. RPBE has no dispersion term, so can put a state that dispersion binds, as it does a large adsorbed molecule, far too high.", "search": "Paths were searched with the potential PET-MAD (PET-MAD-S 1.6, learned from r²SCAN without spin), with D3(BJ) added. From 2 choices of reacting atoms it relaxed 282 poses with the bonds half made, tried to climb from 7 of them to saddles, and drove the bonds from 78 other starts, and found 3 paths, repeats included. The choices were of these sorts: CBr₃ goes to the In atom and Br to the P atom; CBr₃ goes to the P atom and Br to the In atom. 2 of the lowest paths were then tried in DFT. A path, or another reaction altogether, may exist.", "zero_point_terms": "They are harmonic, from the vibrations of 11 atoms at and around the reacting bonds, with all the others held. Each is for r²SCAN+rVV10's own states, and needn't suit a method whose value is between others.", "warnings": "The optimiser's points go through the program's interface for dynamics, which can warn of a trajectory's energy whenever the search jumps to an unrelated structure. A real change of electronic state at a given structure shows against its single point, and is then listed as a doubt."}, "known_errors": ["This sort of step missed our check against measurements. Against 3 measured activation energies of hydrides' and HCl's sticking on Si(001) and Ge(001), with zero-point terms added and the lowest of our mechanisms for each, r²SCAN+rVV10 was off by 0.33 eV on average (98% of their mean size), and too low in each. On the same structures the error was 0.26 eV (77%) in HSE06-D3(BJ), 0.21 eV (62%) in rev-vdW-DF2, 0.19 eV (57%) in RPBE. An apparent activation energy of sticking is only a rough measure of the saddle's energy from the gas.", "In 94 random steps of this kind, a second search with two to four times the tries found a path more than 0.1 eV lower, or one with no barrier, in 6, where barriers averaged 1.0 eV. Six slower ones hadn't ended, and neither search can find a mechanism that wasn't among its routes.", "On our structures, mostly of non-metals, VASP's single points repeated 133 of r²SCAN+rVV10's barriers to 0.008 eV on average (1% of their mean size), and 159 reaction energies to 0.012 eV (1%). A finer k-mesh moved such values by under 0.01 eV on average (under 1%), and by 0.17 eV at most.", "Energies are electronic ones, extrapolated to no smearing, with no zero-point, thermal or entropy terms and no spin–orbit coupling. They hold for this slab and coverage, and the slab's size wasn't varied for this case."], "reacting_bonds": {"where_the_product's_search_began": "CBr₃ goes to the P atom and Br to the In atom", "bonds_to_form": ["C73–P4", "Br74–In8"], "bonds_to_break": ["C73–Br74"]}, "outcome": "No path for this step was found, so the barrier is unknown. One search ended thus: “The path has a hump, at which no saddle was found.” The product is the lowest that a separate search with the potential found, relaxed by DFT.", "values": [{"quantity": "barrier", "definition": "No path was found.", "eV": null}, {"quantity": "adsorption energy", "definition": "The energy of the adsorbed complex less that of the reactants apart. It's negative where the gas binds, before it reacts. Only places near the reacting sites were searched.", "eV": {"r²SCAN+rVV10": -0.74, "HSE06-D3(BJ)": -0.86, "rev-vdW-DF2": -0.66, "RPBE": 0.1, "ωB97M-V": -0.51}, "agreement": "The slab's 4 methods with dispersion agree on the sign, and span 0.35 eV, or 47% of r²SCAN+rVV10's value. RPBE, without dispersion, has the opposite sign to r²SCAN+rVV10.", "zero_point_term_to_add_eV": {"r²SCAN+rVV10": 0.0}}, {"quantity": "reaction energy", "definition": "The energy of the surface after the step less that of the reactants apart. It's negative where the step releases energy.", "eV": {"r²SCAN+rVV10": -2.67, "HSE06-D3(BJ)": -2.94, "rev-vdW-DF2": -2.42, "RPBE": -1.17, "ωB97M-V": -2.77}, "agreement": "The slab's 4 methods with dispersion agree on the sign, and span 0.52 eV, or 19% of r²SCAN+rVV10's value. RPBE, without dispersion, has the same sign as r²SCAN+rVV10.", "zero_point_term_to_add_eV": {"r²SCAN+rVV10": 0.01}}], "states": {"about": "All of these are r²SCAN+rVV10's, unless a key names another method. An atom's number is its place in the cell, and a bonded neighbour is any atom within about 1.3 times the sum of the covalent radii, which at a saddle can be a mere contact. Energies count from the surface before the step, with any arriving gas far away. A slab's gap and edges are those of the whole thin slab at its k-points, surface states and underside included, so they aren't the material's own. Those points omit Γ, so they can overstate even the slab's gap, and serve only to compare states. Where a molecule has no bound empty level, its LUMO is a state of its box. The dipole is the whole cell's, and is positive where its positive end is on top.", "in_order": [{"state": "the surface before the step", "is": "a minimum", "bonded_neighbours_Å": {"P4": "In7 2.51, In8 2.51, In16 2.57", "In8": "P5 2.51, P4 2.51, P20 2.52"}, "bader_charges_e": {"P4": -0.82, "In8": 0.87}, "gap_eV": {"r²SCAN+rVV10": 1.96, "HSE06-D3(BJ)": 2.37}, "band_edges_from_the_vacuum_eV": {"r²SCAN+rVV10": {"highest_filled": -5.62, "lowest_empty": -3.65}, "HSE06-D3(BJ)": {"highest_filled": -5.82, "lowest_empty": -3.45}}, "dipole_e_Å": -0.02}, {"state": "the arriving gas", "is": "a molecule of CBr₄", "lengths_Å": {"C73–Br74": 1.94}, "bonded_neighbours_Å": {"C73": "Br74 1.94, Br75 1.94, Br77 1.94, Br76 1.94", "Br74": "C73 1.94"}, "bader_charges_e": {"C73": -0.02, "Br74": 0.01}, "homo_lumo_gap_eV": {"r²SCAN+rVV10": 3.76, "HSE06-D3(BJ)": 4.81}}, {"state": "the adsorbed complex", "is": "a minimum off the path, the lowest that was found with the gas whole, which may lie at another site", "energy_eV": -0.74, "lengths_Å": {"C73–Br74": 1.99, "Br74–In8": 3.03, "Br75–P10": 2.77}, "bonded_neighbours_Å": {"In8": "P4 2.51, P5 2.53, P20 2.55, Br74 3.03", "P10": "In1 2.51, In2 2.51, In22 2.56, Br75 2.77", "C73": "Br77 1.93, Br76 1.94, Br74 1.99, Br75 2.04", "Br74": "C73 1.99, In8 3.03", "Br75": "C73 2.04, P10 2.77"}, "bader_charges_e": {"In8": 0.94, "P10": -0.8, "C73": -0.06, "Br74": -0.08, "Br75": -0.04, "sum over the atoms from the gas": -0.21}, "gap_eV": {"r²SCAN+rVV10": 2.0, "HSE06-D3(BJ)": 2.42}, "dipole_e_Å": -0.07, "other_bonds_since_the_reactants": "P10–Br75 formed"}, {"state": "the surface after the step", "is": "a minimum", "energy_eV": -2.67, "lengths_Å": {"C73–P4": 1.87, "Br74–In8": 2.52, "C73–Br74": 4.57}, "bonded_neighbours_Å": {"P4": "C73 1.87, In7 2.58, In16 2.61, In8 2.69", "In8": "P5 2.52, P20 2.55, P4 2.69, Br74 2.52", "C73": "P4 1.87, Br76 1.94, Br75 1.98, Br77 2.01", "Br74": "In8 2.52"}, "bader_charges_e": {"P4": -0.1, "In8": 1.07, "C73": -0.46, "Br74": -0.57, "sum over the atoms from the gas": -1.19}, "gap_eV": {"r²SCAN+rVV10": 1.57, "HSE06-D3(BJ)": 2.21}, "band_edges_from_the_vacuum_eV": {"r²SCAN+rVV10": {"highest_filled": -5.73, "lowest_empty": -4.16}, "HSE06-D3(BJ)": {"highest_filled": -5.96, "lowest_empty": -3.75}}, "dipole_e_Å": -0.14, "other_bonds_since_the_reactants": "In1–Br77 formed"}]}, "structures": {"about": "Positions in Å of the reacting groups and the atoms that hold them, with the vacuum along +z. The slab is periodic in its plane, so two bonded atoms may be printed a cell apart. The minima and saddles are r²SCAN+rVV10's.", "the surface before the step": "In1 0.00 -0.50 15.32; P4 2.08 4.15 15.97; P5 6.24 4.14 15.97; In7 0.00 5.39 15.32; In8 4.16 5.39 15.32; In16 2.08 2.87 13.75; P20 4.16 7.28 13.66", "the surface after the step": "In1 0.05 -0.41 15.35; P4 2.08 4.31 15.68; P5 6.29 4.10 15.99; In7 -0.21 5.46 15.35; In8 4.37 5.72 15.76; In16 2.10 2.75 13.59; P20 4.16 7.22 13.70; C73 1.96 3.28 17.23; Br74 4.19 7.24 17.75; Br75 3.60 2.21 17.50; Br76 1.76 4.46 18.77; Br77 0.40 2.02 17.32"}, "run_times": ["relaxations with the learned potential PET-MAD and D3(BJ) (72 atoms): 19 s on 8 vCPUs (AMD EPYC).", "search for the step's paths with the learned potential PET-MAD and D3(BJ), 2 runs (77 atoms): 3,300 to 7,874 s each on 16 vCPUs (AMD EPYC, Intel Xeon).", "r²SCAN+rVV10 relaxation in our DFT code, with the learned potential PET-MAD choosing the steps, 8 runs (72 to 77 atoms): 41 to 180 s each on 16 vCPUs (AMD EPYC, AMD EPYC 9755, Intel Xeon, Intel Xeon 6975P-C).", "r²SCAN+rVV10 single point in our DFT code, with a search for lower electronic states, 8 runs (72 to 77 atoms): 69 to 292 s each on 16 vCPUs (AMD EPYC, AMD EPYC 9755, Intel Xeon).", "r²SCAN+rVV10 relaxation of a molecule in our DFT code, with the learned potential PET-MAD choosing the steps (5 atoms): 15 s on 8 vCPUs (AMD EPYC).", "r²SCAN+rVV10 single point of a molecule in our DFT code, with a search for lower electronic states (5 atoms): 13 s on 8 vCPUs (AMD EPYC).", "r²SCAN+rVV10 search for saddles and their ends in our DFT code, with the learned potential PET-MAD choosing the steps, 2 runs (77 atoms): 18,766 to 22,893 s each on 16 vCPUs (Intel Xeon).", "search for the lowest product with the learned potential PET-MAD and D3(BJ) (77 atoms): 150 s on 16 vCPUs (Intel Xeon).", "rev-vdW-DF2 single point of a molecule in our DFT code, with a search for lower electronic states (5 atoms): 54 s on 8 vCPUs (Intel Xeon).", "RPBE single point of a molecule in our DFT code, with a search for lower electronic states (5 atoms): 26 s on 8 vCPUs (Intel Xeon).", "HSE06-D3(BJ) single point of a molecule in our DFT code, with a search for lower electronic states (5 atoms): 25 s on 8 vCPUs (AMD EPYC 9755).", "ωB97M-V single point of a molecule in our DFT code, with a search for lower electronic states (5 atoms): 89 s on 8 vCPUs (AMD EPYC 9755).", "rev-vdW-DF2 single point in our DFT code, with a search for lower electronic states, 4 runs (72 to 77 atoms): 60 to 206 s each on 16 vCPUs (AMD EPYC, Intel Xeon).", "RPBE single point in our DFT code, with a search for lower electronic states, 4 runs (72 to 77 atoms): 41 to 131 s each on 16 vCPUs (AMD EPYC, Intel Xeon).", "HSE06-D3(BJ) single point in our DFT code, with a search for lower electronic states (72 atoms): 20 s on one H200.", "ωB97M-V single point in our DFT code, with a search for lower electronic states (72 atoms): 55 s on one H200.", "HSE06-D3(BJ) single point in our DFT code, with a search for lower electronic states, 3 runs (77 atoms): 21 to 30 s each on one H100.", "ωB97M-V single point in our DFT code, with a search for lower electronic states, 3 runs (77 atoms): 63 to 68 s each on one H100.", "r²SCAN+rVV10 force constants by finite differences in our DFT code, 4 runs (72 to 77 atoms): 354 to 1,250 s each on 16 vCPUs (AMD EPYC, Intel Xeon).", "r²SCAN+rVV10 force constants by finite differences in our DFT code (5 atoms): 112 s on 8 vCPUs (AMD EPYC 9755)."]}